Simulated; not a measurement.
{"formula": "YSc4Mg5", "space_group": "P4/mmm", "property": "relaxed structure and formation energy", "method": {"name": "r²SCAN", "program": "dft", "known_error": "On alloys and other crystals with few anions or none in our tests, it missed measured formation enthalpies by 0.05 eV per atom and volumes by 1.5% on average. Its competing phases and elements may have used any of our builds. Put on one zero, their energies agreed within 0.13 meV per atom in nine of ten, but about one magnetic run in fifty ended in another state."}, "notes": ["A learned potential took the relaxation's first steps, and DFT finished it. No distortion of lower symmetry was looked for, except any that an order of spins or orbitals brings, so the crystal may be unstable against one.", "The hull is built from a list of measured and predicted phases of these elements, in the same method. Most of those were relaxed by a learned potential and then loosely by DFT, which in a few left the potential's cell as it was.", "In our tests the cohesive energies of 22 transition metals missed by 0.4 eV per atom on average, and a compound carries its elements' errors in proportion.", "The states at the Fermi level are averaged over about 0.1 eV.", "A label such as Sc1 counts that element's sites, in the structure's order.", "The formation energy is relative to hcp Y (ferromagnetic in r²SCAN, unlike the real metal; the moments lower that metal by about 40 meV per Y atom), hcp Sc (ferromagnetic in r²SCAN, unlike the real metal; the moments lower that metal by about 40 meV per Sc atom) and hcp Mg.", "Our list of phases has no other structure of this formula, so none was compared."], "caution": "Some of these results are doubtful; see the notes after them.", "values": {"formation_energy_eV_per_atom": -0.05, "energy_above_hull_meV_per_atom": 7, "cohesive_energy_eV_per_atom": 2.93, "band_gap_eV": 0.0, "states_at_fermi_level_per_eV_per_atom": 0.9, "unenhanced_sommerfeld_coefficient_mJ_per_K2_per_mol_of_atoms": 2.13, "density_g_per_cm3": 2.68, "volume_Å3_per_atom": 24.18, "magnetic_order": "ferrimagnetic", "kind_of_order_is_decided_in_this_method": false, "net_moment_μB_per_formula_unit": 0.31, "dimensions_of_bonding": 3, "is_polar": false, "nearest_neighbours_Å": {"Sc–Mg": 3.12, "Y–Mg": 3.3}, "neighbours": {"Y": "8 Mg at 3.30 Å and 4 Y at 3.62 Å", "Sc1": "8 Mg at 3.12 Å and 5 Sc (1 at 3.58 and 4 at 3.62 Å)", "Sc2": "8 Mg (4 at 3.12 and 4 at 3.13 Å) and 6 Sc (1 at 3.57, 1 at 3.58 and 4 at 3.62 Å)", "Mg1": "8 Sc at 3.12 Å and 6 Mg (2 at 3.58 and 4 at 3.62 Å)", "Mg2": "4 Sc at 3.12 Å, 4 Y at 3.30 Å and 5 Mg (1 at 3.56 and 4 at 3.62 Å)", "Mg3": "8 Sc (4 at 3.12 and 4 at 3.13 Å) and 6 Mg (1 at 3.56, 1 at 3.58 and 4 at 3.62 Å)"}, "shortest_distances_of_other_pairs_Å": {"Y–Sc": 3.86}, "lowest_mixture_of_other_formulas": [{"formula": "Sc4Mg3", "space_group": "I4/mmm", "share_of_atoms": 0.7, "formation_energy_eV_per_atom": -0.036, "structure_is_from": "Alexandria"}, {"formula": "YMg2", "space_group": "P6_3/mmc", "share_of_atoms": 0.3, "formation_energy_eV_per_atom": -0.108, "structure_is_from": "the Materials Project"}], "energy_above_that_mixture_meV_per_atom": 7}, "structure": {"cell": {"a": 3.62, "c": 18.453}, "sites": [["Y", "1a", 0, 0, 0], ["Sc", "2g", 0, 0, 0.209], ["Sc", "2g", 0, 0, 0.4032], ["Mg", "1d", 0.5, 0.5, 0.5], ["Mg", "2h", 0.5, 0.5, 0.1126], ["Mg", "2h", 0.5, 0.5, 0.3057]], "relaxed_in": "r²SCAN", "before_relaxation": {"source": "a calculated one from the Alexandria database", "space_group": "P4/mmm", "cell": {"a": 3.628, "c": 18.298}, "sites": [["Y", "1a", 0, 0, 0], ["Sc", "2g", 0, 0, 0.2079], ["Sc", "2g", 0, 0, 0.4028], ["Mg", "1d", 0.5, 0.5, 0.5], ["Mg", "2h", 0.5, 0.5, 0.1117], ["Mg", "2h", 0.5, 0.5, 0.3051]]}}, "notes_on_the_results": {"notes": ["The relaxed crystal is itself among the listed phases, one from Alexandria.", "The magnetic order is undecided, since the lowest states are too close to rank with confidence. DFT often gives a metal weak moments that the real one lacks, so this one's may not be real."]}, "run_times": {"relaxation_and_ground_state": ["The learned potential PET-MAD, first guess at the structure, which DFT may not use (10 atoms): 9 s on 4 vCPUs (AMD EPYC).", "r²SCAN single point, 11 runs: from 10 s (10 atoms, 128 k-points, light settings) to 64 s (20 atoms, 64 k-points, spin-polarised, light settings) on 4 vCPUs (AMD EPYC), summing to 5.6 min.", "r²SCAN single point, 12 runs (spin-polarised): from 17 s (10 atoms, 400 k-points) to 75 s (20 atoms, 200 k-points) on 16 vCPUs (AMD EPYC), summing to 6.4 min.", "r²SCAN relaxation, 2 runs (10 atoms): 14 s (392 k-points, 5 steps) and 21 s (162 k-points, spin-polarised, 4 steps) on 16 vCPUs (AMD EPYC).", "r²SCAN single point with band energies (20 atoms, 200 k-points, bands at 120 k-points, spin-polarised): 96 s on 16 vCPUs (AMD EPYC).", "Together these used 2.7 vCPU-hours."]}}